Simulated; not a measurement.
{"formula": "Ra3Sc2O5F2", "space_group": "I4/mmm", "property": "relaxed structure and formation energy", "method": {"name": "r²SCAN", "program": "dft", "known_error": "On oxides and halides in our tests, it missed measured formation enthalpies by 0.07 eV per atom and volumes by 1% on average."}, "notes": ["A learned potential took the relaxation's first steps, and DFT finished it. No distortion of lower symmetry was looked for, except any that an order of spins or orbitals brings, so the crystal may be unstable against one.", "The values with spin–orbit coupling rest on a further run, with no atom moved. All the others leave it out.", "The hull is built from a list of measured and predicted phases of these elements, in the same method. Most of those were relaxed by a learned potential and then loosely by DFT, which in a few left the potential's cell as it was.", "In our tests the cohesive energies of 22 transition metals missed by 0.4 eV per atom on average, and a compound carries its elements' errors in proportion.", "A label such as Ra1 counts that element's sites, in the structure's order.", "The formation energy is relative to bcc Ra, hcp Sc (ferromagnetic in r²SCAN, unlike the real metal; the moments lower that metal by about 40 meV per Sc atom), O₂ molecules and F₂ molecules.", "Our list of phases has no other structure of this formula, so none was compared.", "Nearly all the compounds of Ra from which the hull is built are copies of like elements' compounds, so a missing competing phase is likelier than usual.", "Radium has no stable isotope, so this crystal is radioactive.", "The gap in r²SCAN is typically 20 to 30% too narrow, by our tests."], "values": {"formation_energy_eV_per_atom": -3.563, "energy_above_hull_meV_per_atom": 0, "cohesive_energy_eV_per_atom": 5.93, "band_gap_eV": 3.99, "gap_is_direct": false, "least_direct_gap_eV": 4.21, "density_g_per_cm3": 7.33, "volume_Å3_per_atom": 16.73, "magnetic_order": "none", "formation_energy_with_spin_orbit_eV_per_atom": -3.562, "band_gap_with_spin_orbit_eV": 4.0, "least_direct_gap_with_spin_orbit_eV": 4.16, "dimensions_of_bonding": 3, "is_polar": false, "nearest_neighbours_Å": {"Sc–O": 2.01, "Sc–F": 2.46, "Ra–O": 2.72}, "neighbours": {"Ra1": "12 O (4 at 2.97 and 8 at 3.09 Å) [RaO₁₂ cuboctahedron]", "Ra2": "4 O at 2.72 Å and 5 F (1 at 2.92 and 4 at 3.01 Å)", "Sc": "5 O (1 at 2.01 and 4 at 2.11 Å) and 1 F at 2.46 Å [ScO₅F octahedron, uneven bonds, angles 83 to 97°]", "O1": "2 Sc at 2.01 Å (180° apart) and 4 Ra at 2.97 Å", "O2": "2 Sc at 2.11 Å (166° apart) and 4 Ra (2 at 2.72 and 2 at 3.09 Å)", "F": "1 Sc at 2.46 Å and 5 Ra (1 at 2.92 and 4 at 3.01 Å)"}, "shortest_distances_of_other_pairs_Å": {"Ra–Sc": 3.57, "Ra–Ra": 3.99}, "lowest_mixture_of_other_formulas": [{"formula": "Ra2ScO3F", "space_group": "P4/nmm", "share_of_atoms": 0.778, "formation_energy_eV_per_atom": -3.435, "structure_is_by_analogy": true}, {"formula": "Sc2O3", "space_group": "Ia-3", "share_of_atoms": 0.139, "formation_energy_eV_per_atom": -3.857, "structure_is_from": "the Materials Project"}, {"formula": "RaF2", "space_group": "Fm-3m", "share_of_atoms": 0.083, "formation_energy_eV_per_atom": -4.072}], "energy_above_that_mixture_meV_per_atom": -16}, "structure": {"cell": {"a": 4.199, "c": 22.767}, "sites": [["Ra", "2a", 0, 0, 0], ["Ra", "4e", 0, 0, 0.1754], ["Sc", "4e", 0, 0, 0.4116], ["O", "2b", 0, 0, 0.5], ["O", "8g", 0, 0.5, 0.0995], ["F", "4e", 0, 0, 0.3037]], "relaxed_in": "r²SCAN", "before_relaxation": {"source": "a guess, made by putting other elements into another crystal's structure, with its cell estimated from like compounds, by learned potentials and a fit to DFT's volumes", "space_group": "I4/mmm", "cell": {"a": 4.236, "c": 22.766}, "sites": [["Ra", "2a", 0, 0, 0], ["Ra", "4e", 0, 0, 0.1774], ["Sc", "4e", 0, 0, 0.4112], ["O", "2b", 0, 0, 0.5], ["O", "8g", 0, 0.5, 0.0996], ["F", "4e", 0, 0, 0.3052]]}}, "notes_on_the_results": {"notes": ["Through its 12 O, Ra1 shares faces with 6 Ra and 8 Sc, and corners with 12 Ra. Through its 4 O and 5 F, Ra2 shares faces with 5 Ra and 4 Sc, edges with 4 Ra, and corners with 8 Ra and 1 Sc. Through its 5 O and 1 F, Sc shares faces with 8 Ra, and corners with 1 Ra and 5 Sc (Sc–O–Sc 166 to 180°).", "The relaxed crystal is itself among the listed phases, one built by analogy with a form of Ba₃Sc₂O₅F₂.", "No moments survive from a start with parallel spins.", "The band gap is indirect, from the zone-boundary point k = (0.5, 0.5, 0) to Γ. The least direct gap lies at Γ. Here k is in the reciprocal axes of the conventional cell."]}, "run_times": {"relaxation_and_ground_state": ["The learned potential PET-MAD, first guess at the structure, which DFT may not use (12 atoms): 16 s on 4 vCPUs (AMD EPYC).", "r²SCAN single point, 3 runs (12 atoms): from 19 s (49 k-points) to 37 s (49 k-points, spin-polarised) on 4 vCPUs (Intel Xeon), summing to 78 s.", "r²SCAN relaxation (12 atoms, 49 k-points, 9 steps): 53 s on 4 vCPUs (Intel Xeon).", "r²SCAN single point with band energies, 2 runs (12 atoms, 49 k-points): 15 s (bands at 16 k-points) and 23 s (bands at 47 k-points) on 4 vCPUs (Intel Xeon).", "r²SCAN+SOC single point with band energies (12 atoms, 49 k-points, bands at 10 k-points): 40 s on 16 vCPUs (Intel Xeon).", "Together these used 23 vCPU-minutes."]}}